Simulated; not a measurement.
{"material": "amorphous P₀.₇Ta₀.₃O₂.₅ on 3C-SiC", "family": "amorphous insulators on silicon, germanium and other cubic channels", "design": {"channel": "3C-SiC", "host": "P", "guest": "Ta", "share": 0.3, "nitrogen": 0}, "what": "one periodic stack of amorphous P₀.₇Ta₀.₃O₂.₅ and 3C-SiC(001), with two interfaces", "formula": "Ta7C60O80P17Si70", "method": "A stack is periodic, with two abrupt interfaces on 3C-SiC(001), and has no native oxide, interlayer, hydrogen or fixed charge. Both of the channel's faces end in Si. The insulator has just enough extra anions to take the electrons of the faces' cut bonds. The insulator was melted and quenched between the faces by the learned potential PET-MAD, with every mass set to 25 u, under restraints that keep the channel whole, its back bonds free of anions, the anions apart and the film unpolarised. Then r²SCAN relaxed it for up to about eight steps at one k-point, with the channel's inner planes held, and lined up the two sides by the potentials at their atoms. The insulator's edges are medians over 6 cells of the glass alone, which PET-MAD quenched and r²SCAN relaxed. They are from PBE0 with 1/ε∞ of exact exchange, in one snapshot of PET-MAD's zero-point and 300 K vibrations. The channel's edges are HSE06's at r²SCAN's lattice, with the valence edge raised as spin–orbit coupling raises r²SCAN's. The code is our DFT code, but for the channel's lattice and spin–orbit shift and the glass's ε∞, which are VASP's.", "check_against_measurements": {"summary": "This method failed its check, against internal photoemission from one group on 12 channels and photoemission from seven groups on silicon. Between channels, a change in the insulator's conduction edge over the channel's valence edge was 0.68 eV off (root mean square), where 0.5 was allowed and predicting no change gives 0.70. A change of insulator was 0.69 eV off for electrons, against 0.64, and 0.87 for holes, against 0.92. Without silica, both were about twice as far off as predicting no change. Against internal photoemission, the conduction edges of insulators other than silica lay 0.5 eV too low on silicon, on average, and 0.5 eV too high on germanium. Barriers for holes were 0.7 eV too high on average, and Al₂O₃'s and HfO₂'s on silicon 0.9 to 2.3 eV too high. Nine of the alloy channels weren't compared, SiGe among them. The channel's gap, which the barrier for electrons subtracts, is unchecked, as are the density, the permittivity and the bonds.", "properties": {}}, "caveats": ["The potential feels no long-range field, and it sets where the ions near the interface end up, and so the interface's dipole. Melting eight pairs again in r²SCAN moved their mean barriers by up to 0.7 eV, and the standard errors leave that out.", "A stack has a gap if r²SCAN gives it over 0.3 eV at its one k-point. The others are averaged in, and the mean is unsound if they are the majority.", "By our own rule, a cell is partly crystallised if its cations' strongest Bragg peak is over half a perfect crystal's. Glassy ones have 0.15 to 0.4 of it, and some lie between.", "The hybrid's gaps of these glasses can miss those of real films by about 2 eV either way. Silica's is 9.9 eV against a measured 8.9 (Afanas'ev and Stesmans, 2000)."], "this_stack": {"electron_barrier_ev": null, "hole_barrier_ev": null, "r2scan_gap_at_one_k_point_ev": 0.077}, "mean_of_all_stacks": {"electron_barrier_ev": null, "hole_barrier_ev": null, "percent_with_a_gap": 40.0}, "partly_crystallised": false, "strongest_bragg_peak_of_the_cations": 0.286, "mean_atom_of_the_channel_faces": {"bonds_to_insulator_anions": 2.0, "bonds_to_insulator_cations": 0.0, "bonds_along_the_face": 0.0, "share_with_under_four_bonds": 0.0}, "largest_force_left_ev_angstrom": 2.034, "quench_ps": 13.8, "structure_from_learned_potential": {"lattice_angstrom": [[8.708, 4.354, 0.0], [-4.354, 8.708, 0.0], [0.0, 0.0, 37.855]], "sites_fractional": [["Si", 0.0179, 0.0057, 0.3426], ["Si", 0.3062, 0.1026, 0.344], ["Si", 0.1972, 0.4002, 0.3444], ["Si", 0.4952, 0.4997, 0.3447], ["Si", 0.3609, 0.7947, 0.3494], ["Si", 0.736, 0.9081, 0.3461], ["Si", 0.6037, 0.2009, 0.3445], ["Si", 0.9013, 0.3006, 0.3442], ["Si", 0.7914, 0.5986, 0.3436], ["Si", 0.0786, 0.6937, 0.3427], ["C", 0.2518, 0.2512, 0.3162], ["C", 0.3496, 0.9466, 0.3176], ["C", 0.4434, 0.6553, 0.3191], ["C", 0.5495, 0.3504, 0.3164], ["C", 0.656, 0.048, 0.3176], ["C", 0.7503, 0.7532, 0.3163], ["C", 0.8471, 0.4492, 0.316], ["C", 0.9546, 0.1529, 0.3155], ["C", 0.0495, 0.85, 0.3146], ["C", 0.1441, 0.547, 0.3156], ["Si", 0.1025, 0.2018, 0.2871], ["Si", 0.201, 0.8992, 0.2872], ["Si", 0.297, 0.6005, 0.2881], ["Si", 0.4006, 0.3004, 0.2875], ["Si", 0.5024, 0.9964, 0.2889], ["Si", 0.5964, 0.704, 0.2889], ["Si", 0.6987, 0.3997, 0.2874], ["Si", 0.8028, 0.1008, 0.2875], ["Si", 0.8993, 0.8005, 0.2867], ["Si", 0.9969, 0.4981, 0.2871], ["C", 0.15, 0.05, 0.2588], ["C", 0.45, 0.15, 0.2588], ["C", 0.35, 0.45, 0.2588], ["C", 0.65, 0.55, 0.2588], ["C", 0.55, 0.85, 0.2588], ["C", 0.85, 0.95, 0.2588], ["C", 0.75, 0.25, 0.2588], ["C", 0.05, 0.35, 0.2588], ["C", 0.95, 0.65, 0.2588], ["C", 0.25, 0.75, 0.2588], ["Si", 0.0, 0.0, 0.23], ["Si", 0.3, 0.1, 0.23], ["Si", 0.2, 0.4, 0.23], ["Si", 0.5, 0.5, 0.23], ["Si", 0.4, 0.8, 0.23], ["Si", 0.7, 0.9, 0.23], ["Si", 0.6, 0.2, 0.23], ["Si", 0.9, 0.3, 0.23], ["Si", 0.8, 0.6, 0.23], ["Si", 0.1, 0.7, 0.23], ["C", 0.25, 0.25, 0.2013], ["C", 0.35, 0.95, 0.2013], ["C", 0.45, 0.65, 0.2013], ["C", 0.55, 0.35, 0.2013], ["C", 0.65, 0.05, 0.2013], ["C", 0.75, 0.75, 0.2013], ["C", 0.85, 0.45, 0.2013], ["C", 0.95, 0.15, 0.2013], ["C", 0.05, 0.85, 0.2013], ["C", 0.15, 0.55, 0.2013], ["Si", 0.1, 0.2, 0.1725], ["Si", 0.2, 0.9, 0.1725], ["Si", 0.3, 0.6, 0.1725], ["Si", 0.4, 0.3, 0.1725], ["Si", 0.5, 1.0, 0.1725], ["Si", 0.6, 0.7, 0.1725], ["Si", 0.7, 0.4, 0.1725], ["Si", 0.8, 0.1, 0.1725], ["Si", 0.9, 0.8, 0.1725], ["Si", 1.0, 0.5, 0.1725], ["C", 0.15, 0.05, 0.1438], ["C", 0.45, 0.15, 0.1438], ["C", 0.35, 0.45, 0.1438], ["C", 0.65, 0.55, 0.1438], ["C", 0.55, 0.85, 0.1438], ["C", 0.85, 0.95, 0.1438], ["C", 0.75, 0.25, 0.1438], ["C", 0.05, 0.35, 0.1438], ["C", 0.95, 0.65, 0.1438], ["C", 0.25, 0.75, 0.1438], ["Si", 0.0, 0.0, 0.115], ["Si", 0.3, 0.1, 0.115], ["Si", 0.2, 0.4, 0.115], ["Si", 0.5, 0.5, 0.115], ["Si", 0.4, 0.8, 0.115], ["Si", 0.7, 0.9, 0.115], ["Si", 0.6, 0.2, 0.115], ["Si", 0.9, 0.3, 0.115], ["Si", 0.8, 0.6, 0.115], ["Si", 0.1, 0.7, 0.115], ["C", 0.25, 0.25, 0.0863], ["C", 0.35, 0.95, 0.0863], ["C", 0.45, 0.65, 0.0863], ["C", 0.55, 0.35, 0.0863], ["C", 0.65, 0.05, 0.0863], ["C", 0.75, 0.75, 0.0863], ["C", 0.85, 0.45, 0.0863], ["C", 0.95, 0.15, 0.0863], ["C", 0.05, 0.85, 0.0863], ["C", 0.15, 0.55, 0.0863], ["Si", 0.0998, 0.199, 0.0573], ["Si", 0.2004, 0.9003, 0.0577], ["Si", 0.2986, 0.6022, 0.0579], ["Si", 0.3979, 0.3036, 0.058], ["Si", 0.5031, 0.0036, 0.0563], ["Si", 0.6015, 0.7024, 0.0573], ["Si", 0.6991, 0.398, 0.0574], ["Si", 0.7969, 0.0968, 0.056], ["Si", 0.9012, 0.7967, 0.0576], ["Si", 0.0013, 0.4965, 0.0577], ["C", 0.1515, 0.0488, 0.0292], ["C", 0.4472, 0.1572, 0.0291], ["C", 0.3473, 0.4547, 0.0294], ["C", 0.6502, 0.5503, 0.0298], ["C", 0.5565, 0.854, 0.0262], ["C", 0.8513, 0.9432, 0.0278], ["C", 0.7439, 0.2468, 0.0262], ["C", 0.0482, 0.3472, 0.0285], ["C", 0.9528, 0.6452, 0.0294], ["C", 0.2507, 0.7515, 0.0291], ["Si", 0.0041, 0.9952, 0.0009], ["Si", 0.2991, 0.1031, 0.0008], ["Si", 0.199, 0.4, 0.0009], ["Si", 0.4946, 0.517, 0.0019], ["Si", 0.3984, 0.8067, 0.0006], ["Si", 0.7187, 0.871, 0.9964], ["Si", 0.5791, 0.2314, 0.9985], ["Si", 0.9, 0.2913, 0.9989], ["Si", 0.8058, 0.5827, 0.0018], ["Si", 0.1014, 0.6976, 0.0009], ["O", 0.6517, 0.2792, 0.4635], ["O", 0.0547, 0.2176, 0.8897], ["Ta", 0.5301, 0.9415, 0.8643], ["Ta", 0.7466, 0.5518, 0.6025], ["P", 0.5078, 0.3436, 0.5681], ["O", 0.3597, 0.9768, 0.8659], ["O", 0.4161, 0.1723, 0.4768], ["O", 0.4883, 0.1972, 0.5877], ["O", 0.6448, 0.5496, 0.3638], ["O", 0.5407, 0.3801, 0.9803], ["O", 0.5072, 0.3318, 0.8842], ["O", 0.714, 0.1666, 0.6848], ["O", 0.6672, 0.0556, 0.5578], ["O", 0.1601, 0.0533, 0.3638], ["O", 0.4634, 0.1063, 0.7076], ["O", 0.8437, 0.3274, 0.8574], ["P", 0.324, 0.7902, 0.4917], ["O", 0.96, 0.1435, 0.9822], ["O", 0.0033, 0.2093, 0.6413], ["O", 0.1806, 0.1281, 0.5333], ["O", 0.8562, 0.0628, 0.8658], ["O", 0.517, 0.3573, 0.817], ["O", 0.6013, 0.0283, 0.9064], ["P", 0.6949, 0.7007, 0.464], ["O", 0.6534, 0.7569, 0.5024], ["O", 0.639, 0.542, 0.8544], ["O", 0.7107, 0.6678, 0.6349], ["O", 0.7296, 0.9563, 0.9594], ["O", 0.9243, 0.3905, 0.4852], ["O", 0.2345, 0.8979, 0.5105], ["P", 0.7614, 0.0587, 0.5237], ["O", 0.0081, 0.6227, 0.5195], ["O", 0.6058, 0.306, 0.5364], ["P", 0.5165, 0.4222, 0.8539], ["O", 0.5633, 0.6745, 0.4413], ["P", 0.8931, 0.3408, 0.8172], ["P", 0.944, 0.187, 0.8646], ["O", 0.4045, 0.1769, 0.7704], ["O", 0.4543, 0.151, 0.3638], ["O", 0.9354, 0.649, 0.3632], ["O", 0.5743, 0.0597, 0.4326], ["O", 0.8319, 0.204, 0.5197], ["O", 0.6468, 0.0531, 0.4936], ["O", 0.345, 0.9528, 0.9814], ["O", 0.7718, 0.2011, 0.935], ["O", 0.0323, 0.1249, 0.4679], ["O", 0.0494, 0.3493, 0.3639], ["P", 0.5303, 0.6639, 0.8563], ["O", 0.8812, 0.9607, 0.3643], ["O", 0.7594, 0.7195, 0.98], ["O", 0.178, 0.3675, 0.4802], ["P", 0.9664, 0.5264, 0.5501], ["O", 0.7668, 0.2755, 0.7956], ["P", 0.3958, 0.2286, 0.7316], ["O", 0.0473, 0.3954, 0.5501], ["O", 0.4146, 0.0238, 0.5439], ["O", 0.6139, 0.6671, 0.564], ["O", 0.6629, 0.0917, 0.7497], ["O", 0.4099, 0.8637, 0.464], ["O", 0.4121, 0.8424, 0.3883], ["O", 0.6561, 0.8653, 0.3808], ["O", 0.5881, 0.0603, 0.825], ["O", 0.2036, 0.9276, 0.5774], ["O", 0.0524, 0.8459, 0.9811], ["Ta", 0.7306, 0.3938, 0.5015], ["O", 0.5557, 0.1278, 0.9653], ["O", 0.1508, 0.5493, 0.981], ["O", 0.4467, 0.6597, 0.9807], ["O", 0.8614, 0.9483, 0.5228], ["O", 0.2764, 0.299, 0.7185], ["Ta", 0.5503, 0.8681, 0.423], ["O", 0.4084, 0.5547, 0.8529], ["O", 0.7458, 0.8309, 0.4459], ["O", 0.378, 0.408, 0.5583], ["P", 0.5631, 0.6608, 0.5273], ["O", 0.5947, 0.4208, 0.5958], ["O", 0.9382, 0.6049, 0.5844], ["P", 0.6191, 0.1593, 0.714], ["O", 0.936, 0.4712, 0.8024], ["O", 0.8394, 0.4069, 0.6289], ["P", 0.9338, 0.3285, 0.6567], ["P", 0.52, 0.0455, 0.5764], ["O", 0.0415, 0.564, 0.4307], ["O", 0.5654, 0.5261, 0.507], ["O", 0.5518, 0.3039, 0.7303], ["P", 0.6749, 0.0878, 0.9386], ["O", 0.5381, 0.7749, 0.8281], ["O", 0.7524, 0.2506, 0.3639], ["O", 0.2368, 0.6764, 0.4771], ["O", 0.5151, 0.9432, 0.6039], ["P", 0.559, 0.149, 0.4677], ["Ta", 0.081, 0.5323, 0.4747], ["Ta", 0.5932, 0.193, 0.7916], ["O", 0.2134, 0.7375, 0.3646], ["P", 0.2504, 0.996, 0.5458], ["O", 0.7768, 0.5715, 0.4686], ["Ta", 0.0562, 0.2356, 0.5027], ["O", 0.2507, 0.2522, 0.9815], ["O", 0.9963, 0.2155, 0.8222], ["O", 0.8544, 0.4418, 0.9804], ["O", 0.416, 0.728, 0.5229], ["O", 0.8083, 0.4845, 0.5426], ["O", 0.3467, 0.449, 0.3642], ["O", 0.5337, 0.7491, 0.8901]]}, "structure_after_r2scan": {"lattice_angstrom": [[8.708, 4.354, 0.0], [-4.354, 8.708, 0.0], [0.0, 0.0, 37.855]], "sites_fractional": [["Si", 0.018, 0.0054, 0.3426], ["Si", 0.3067, 0.102, 0.3441], ["Si", 0.1978, 0.3998, 0.3442], ["Si", 0.4957, 0.4992, 0.3445], ["Si", 0.3621, 0.7913, 0.3492], ["Si", 0.7362, 0.9094, 0.3456], ["Si", 0.6043, 0.2004, 0.3443], ["Si", 0.9015, 0.3002, 0.344], ["Si", 0.7926, 0.5987, 0.3437], ["Si", 0.0792, 0.6937, 0.3425], ["C", 0.2523, 0.2506, 0.3162], ["C", 0.351, 0.9455, 0.3181], ["C", 0.4439, 0.6546, 0.3189], ["C", 0.5499, 0.3502, 0.3165], ["C", 0.6563, 0.0483, 0.3174], ["C", 0.7507, 0.7533, 0.3165], ["C", 0.8474, 0.4493, 0.3161], ["C", 0.9549, 0.1528, 0.3155], ["C", 0.0497, 0.8499, 0.3147], ["C", 0.1444, 0.547, 0.3156], ["Si", 0.1026, 0.2017, 0.2872], ["Si", 0.2014, 0.8988, 0.2874], ["Si", 0.2971, 0.6003, 0.2881], ["Si", 0.4008, 0.3003, 0.2876], ["Si", 0.5027, 0.9964, 0.2889], ["Si", 0.597, 0.7036, 0.2889], ["Si", 0.699, 0.3997, 0.2875], ["Si", 0.8031, 0.1008, 0.2875], ["Si", 0.8996, 0.8006, 0.2868], ["Si", 0.9972, 0.4981, 0.2871], ["C", 0.15, 0.05, 0.2588], ["C", 0.45, 0.15, 0.2588], ["C", 0.35, 0.45, 0.2588], ["C", 0.65, 0.55, 0.2588], ["C", 0.55, 0.85, 0.2588], ["C", 0.85, 0.95, 0.2588], ["C", 0.75, 0.25, 0.2588], ["C", 0.05, 0.35, 0.2588], ["C", 0.95, 0.65, 0.2588], ["C", 0.25, 0.75, 0.2588], ["Si", 0.0, 0.0, 0.23], ["Si", 0.3, 0.1, 0.23], ["Si", 0.2, 0.4, 0.23], ["Si", 0.5, 0.5, 0.23], ["Si", 0.4, 0.8, 0.23], ["Si", 0.7, 0.9, 0.23], ["Si", 0.6, 0.2, 0.23], ["Si", 0.9, 0.3, 0.23], ["Si", 0.8, 0.6, 0.23], ["Si", 0.1, 0.7, 0.23], ["C", 0.25, 0.25, 0.2013], ["C", 0.35, 0.95, 0.2013], ["C", 0.45, 0.65, 0.2013], ["C", 0.55, 0.35, 0.2013], ["C", 0.65, 0.05, 0.2013], ["C", 0.75, 0.75, 0.2013], ["C", 0.85, 0.45, 0.2013], ["C", 0.95, 0.15, 0.2013], ["C", 0.05, 0.85, 0.2013], ["C", 0.15, 0.55, 0.2013], ["Si", 0.1, 0.2, 0.1725], ["Si", 0.2, 0.9, 0.1725], ["Si", 0.3, 0.6, 0.1725], ["Si", 0.4, 0.3, 0.1725], ["Si", 0.5, 1.0, 0.1725], ["Si", 0.6, 0.7, 0.1725], ["Si", 0.7, 0.4, 0.1725], ["Si", 0.8, 0.1, 0.1725], ["Si", 0.9, 0.8, 0.1725], ["Si", 1.0, 0.5, 0.1725], ["C", 0.15, 0.05, 0.1438], ["C", 0.45, 0.15, 0.1438], ["C", 0.35, 0.45, 0.1438], ["C", 0.65, 0.55, 0.1438], ["C", 0.55, 0.85, 0.1438], ["C", 0.85, 0.95, 0.1438], ["C", 0.75, 0.25, 0.1438], ["C", 0.05, 0.35, 0.1438], ["C", 0.95, 0.65, 0.1438], ["C", 0.25, 0.75, 0.1438], ["Si", 0.0, 0.0, 0.115], ["Si", 0.3, 0.1, 0.115], ["Si", 0.2, 0.4, 0.115], ["Si", 0.5, 0.5, 0.115], ["Si", 0.4, 0.8, 0.115], ["Si", 0.7, 0.9, 0.115], ["Si", 0.6, 0.2, 0.115], ["Si", 0.9, 0.3, 0.115], ["Si", 0.8, 0.6, 0.115], ["Si", 0.1, 0.7, 0.115], ["C", 0.25, 0.25, 0.0863], ["C", 0.35, 0.95, 0.0863], ["C", 0.45, 0.65, 0.0863], ["C", 0.55, 0.35, 0.0863], ["C", 0.65, 0.05, 0.0863], ["C", 0.75, 0.75, 0.0863], ["C", 0.85, 0.45, 0.0863], ["C", 0.95, 0.15, 0.0863], ["C", 0.05, 0.85, 0.0863], ["C", 0.15, 0.55, 0.0863], ["Si", 0.0999, 0.1991, 0.0574], ["Si", 0.2001, 0.9008, 0.0576], ["Si", 0.2985, 0.6025, 0.0579], ["Si", 0.3978, 0.3036, 0.058], ["Si", 0.5029, 0.0037, 0.0563], ["Si", 0.6015, 0.7025, 0.0574], ["Si", 0.6988, 0.3986, 0.0576], ["Si", 0.797, 0.0968, 0.0561], ["Si", 0.9011, 0.797, 0.0576], ["Si", 0.0015, 0.4972, 0.0577], ["C", 0.1507, 0.0495, 0.029], ["C", 0.4474, 0.1572, 0.029], ["C", 0.3475, 0.4547, 0.0296], ["C", 0.65, 0.5504, 0.0301], ["C", 0.5566, 0.8542, 0.0265], ["C", 0.8506, 0.9437, 0.028], ["C", 0.7436, 0.2474, 0.0268], ["C", 0.049, 0.3478, 0.0289], ["C", 0.9525, 0.6454, 0.0296], ["C", 0.2506, 0.752, 0.0292], ["Si", 0.0027, 0.9957, 0.0009], ["Si", 0.2988, 0.1038, 0.0008], ["Si", 0.1992, 0.4011, 0.0011], ["Si", 0.4948, 0.5175, 0.0023], ["Si", 0.3986, 0.8072, 0.001], ["Si", 0.7182, 0.8704, 0.9972], ["Si", 0.5802, 0.2328, 0.9994], ["Si", 0.9003, 0.2926, 0.0001], ["Si", 0.8052, 0.5831, 0.0023], ["Si", 0.1009, 0.6982, 0.0012], ["O", 0.6679, 0.2462, 0.4703], ["O", 0.0173, 0.0991, 0.8892], ["Ta", 0.5886, 0.9418, 0.8613], ["Ta", 0.7374, 0.5675, 0.6016], ["P", 0.5109, 0.3354, 0.5696], ["O", 0.415, 0.962, 0.8551], ["O", 0.4348, 0.1397, 0.485], ["O", 0.5135, 0.2013, 0.5953], ["O", 0.645, 0.5509, 0.3639], ["O", 0.5411, 0.3806, 0.9807], ["O", 0.524, 0.3335, 0.8819], ["O", 0.7268, 0.2208, 0.6707], ["O", 0.6767, 0.0416, 0.5658], ["O", 0.1604, 0.0528, 0.3638], ["O", 0.4856, 0.1603, 0.693], ["O", 0.8441, 0.27, 0.856], ["P", 0.3435, 0.782, 0.4969], ["O", 0.955, 0.1448, 0.9826], ["O", 0.9837, 0.197, 0.6536], ["O", 0.1838, 0.1081, 0.5438], ["O", 0.793, 0.0115, 0.8607], ["O", 0.5439, 0.3629, 0.8148], ["O", 0.5854, 0.0162, 0.9087], ["P", 0.7006, 0.6613, 0.4603], ["O", 0.682, 0.7345, 0.4986], ["O", 0.6819, 0.5283, 0.8535], ["O", 0.7081, 0.6543, 0.6402], ["O", 0.7302, 0.9547, 0.9599], ["O", 0.9388, 0.3721, 0.4937], ["O", 0.2581, 0.8911, 0.5166], ["P", 0.774, 0.0363, 0.5319], ["O", 0.0123, 0.6081, 0.5261], ["O", 0.6144, 0.2887, 0.5405], ["P", 0.5453, 0.4264, 0.8527], ["O", 0.5584, 0.649, 0.4421], ["P", 0.916, 0.2866, 0.8178], ["P", 0.9117, 0.1142, 0.8626], ["O", 0.4282, 0.2189, 0.7569], ["O", 0.4556, 0.1491, 0.3639], ["O", 0.9372, 0.6473, 0.3636], ["O", 0.5911, 0.0295, 0.4391], ["O", 0.8429, 0.1818, 0.5267], ["O", 0.6651, 0.0206, 0.5007], ["O", 0.347, 0.9537, 0.9817], ["O", 0.7737, 0.1853, 0.9285], ["O", 0.0489, 0.0961, 0.4768], ["O", 0.0497, 0.3494, 0.3636], ["P", 0.5892, 0.6643, 0.8533], ["O", 0.8812, 0.9606, 0.364], ["O", 0.7589, 0.7193, 0.9805], ["O", 0.1925, 0.3415, 0.4882], ["P", 0.9708, 0.5115, 0.5567], ["O", 0.7925, 0.2717, 0.7901], ["P", 0.4133, 0.2789, 0.7197], ["O", 0.0582, 0.3863, 0.5591], ["O", 0.4241, 0.0198, 0.5542], ["O", 0.6528, 0.6916, 0.564], ["O", 0.6899, 0.1397, 0.735], ["O", 0.4182, 0.8461, 0.4664], ["O", 0.4155, 0.8254, 0.3898], ["O", 0.6556, 0.8705, 0.3809], ["O", 0.6056, 0.066, 0.8151], ["O", 0.2198, 0.8974, 0.5839], ["O", 0.0513, 0.8462, 0.9817], ["Ta", 0.7444, 0.3712, 0.5056], ["O", 0.5634, 0.1322, 0.9654], ["O", 0.1504, 0.55, 0.9815], ["O", 0.447, 0.6601, 0.9813], ["O", 0.8723, 0.925, 0.5346], ["O", 0.2912, 0.3461, 0.7071], ["Ta", 0.5571, 0.8455, 0.4228], ["O", 0.4548, 0.5681, 0.8501], ["O", 0.7622, 0.7775, 0.4392], ["O", 0.3738, 0.376, 0.5588], ["P", 0.5942, 0.6621, 0.528], ["O", 0.585, 0.441, 0.5943], ["O", 0.9372, 0.5968, 0.5903], ["P", 0.6334, 0.2141, 0.7037], ["O", 0.0019, 0.4042, 0.8105], ["O", 0.8218, 0.3892, 0.6277], ["P", 0.869, 0.2931, 0.6557], ["P", 0.5319, 0.0452, 0.5853], ["O", 0.0545, 0.5524, 0.4423], ["O", 0.5819, 0.5157, 0.5159], ["O", 0.5712, 0.3579, 0.7166], ["P", 0.6732, 0.0805, 0.9381], ["O", 0.6127, 0.7675, 0.8244], ["O", 0.7528, 0.2506, 0.3638], ["O", 0.2584, 0.6578, 0.4883], ["O", 0.5272, 0.9553, 0.6156], ["P", 0.5758, 0.1151, 0.4743], ["Ta", 0.1057, 0.5148, 0.4846], ["Ta", 0.6109, 0.2103, 0.7876], ["O", 0.2135, 0.7375, 0.3646], ["P", 0.2625, 0.9777, 0.5537], ["O", 0.7657, 0.5237, 0.4671], ["Ta", 0.0686, 0.2128, 0.5101], ["O", 0.25, 0.2531, 0.9817], ["O", 0.9756, 0.1337, 0.8217], ["O", 0.8528, 0.4411, 0.9813], ["O", 0.4509, 0.735, 0.5269], ["O", 0.8156, 0.4651, 0.5485], ["O", 0.3469, 0.4491, 0.3639], ["O", 0.5949, 0.7491, 0.8869]]}, "definitions": "The barrier for holes is the channel's valence edge less the insulator's, and that for electrons is the insulator's conduction edge less the channel's. By our own rule, the glass's valence edge passes over one filled level for every 20 anions, which in oxides usually puts it 0.2 to 0.7 eV under the highest, and with nitrogen can put it further. Its conduction edge passes over up to as many empty levels that are spread over fewer than ten atoms.", "notes_on_the_results": {"why_null": "Most of this design's stacks have no gap, so charge can cross their interfaces and pin the line-up. The mean barriers are left null, as are those of each stack with no gap."}, "run_times": ["r²SCAN and HSE06 on the channel's crystal in our DFT code (8 atoms): 9 s on 16 vCPUs (AMD EPYC).", "melt, quench and vibrations of the glass with PET-MAD, 6 runs (105 atoms): 1,469 to 3,062 s each on 4 vCPUs (AMD EPYC, Intel Xeon).", "r²SCAN relaxation of the glass in our DFT code, 6 runs (105 atoms): 200 to 850 s each on 16 vCPUs (AMD EPYC, Intel Xeon).", "levels of the glass in our DFT code, once with HSE06 and twice with dielectric-dependent PBE0, 6 runs (105 atoms): 244 to 574 s each on 16 vCPUs (AMD EPYC, Intel Xeon).", "melt and quench of the insulator on the channel with PET-MAD, 10 runs (234 atoms): 765 to 1,192 s each on 16 vCPUs (AMD EPYC).", "r²SCAN relaxation of the stack in our DFT code, 10 runs (234 atoms): 120 to 383 s each on 16 vCPUs (AMD EPYC, Intel Xeon)."]}